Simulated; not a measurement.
{"formula": "Cu2HfTe3", "space_group": "C2/m", "property": "band gap", "method": {"name": "HSE06, without phonons or spin–orbit coupling, but for the values that name the coupling", "program": "dft", "known_error": "In our tests on nine compounds of Cu with an early transition metal, HSE06 was usually too wide, by 0.3 eV on average, and in two such oxides of Ag it was within 0.25."}, "notes": ["HSE06's band edges were sought on its k-mesh, at points where the ground state's bands lie at or near their edges, and where its own levels pointed to a narrower gap. So a place that symmetry doesn't fix is usually taken from those bands, and is only rough.", "The change that spin–orbit coupling makes to the gap is from HSE06 made self-consistent with it.", "Coordinates of k are in the reciprocal axes of the conventional cell.", "The remaining notes are on the crystal's structure and ground state.", "The ground state's two gaps alone don't show whether spin–orbit coupling has inverted the bands."], "values": {"band_gap_eV": 0.55, "gap_type": "indirect", "valence_top_at": "Γ", "conduction_bottom_at": "zone-boundary point k = (0, 0, 0.5)", "least_direct_gap_eV": 0.79, "least_direct_gap_at": "near k = (0.14, 0, 0.14)", "band_gap_with_spin_orbit_eV": 0.4, "least_direct_gap_with_spin_orbit_eV": 0.66}, "structure": {"cell": {"a": 20.421, "b": 4.079, "c": 7.314, "beta": 98.89}, "sites": [["Cu", "4i", 0.0487, 0, 0.1492], ["Cu", "4i", 0.2859, 0, 0.5752], ["Hf", "4i", 0.3535, 0, 0.9469], ["Te", "4i", 0.0807, 0, 0.8226], ["Te", "4i", 0.2496, 0, 0.2176], ["Te", "4i", 0.4152, 0, 0.6389]], "relaxed_in": "r²SCAN", "starting_structure": "a measured one from the Crystallography Open Database"}, "ground_state": {"method": "r²SCAN", "program": "dft", "energy_above_hull_meV_per_atom": 0, "band_gap_eV": 0.21, "band_gap_with_spin_orbit_eV": 0.11, "magnetic_order": "none"}, "run_times": {"this_property": ["HSE06 single point with band energies, 9 runs (12 atoms): from 24 s (15 k-points, bands at 3 k-points) to 95 s (36 k-points, bands at 11 k-points) on 16 vCPUs (AMD EPYC), summing to 7.1 min.", "HSE06 single point, 3 runs (12 atoms): from 37 s (15 k-points) to 5.5 min (64 k-points) on 16 vCPUs (AMD EPYC), summing to 7.8 min.", "HSE06+SOC single point with band energies, 3 runs (12 atoms, 36 k-points): from 3.8 min (bands at 3 k-points) to 5.6 min (bands at 11 k-points) on 32 vCPUs (AMD EPYC), summing to 14 min.", "Together these used 11 vCPU-hours."]}}